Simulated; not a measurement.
{"material": "amorphous Sc₀.₆Nd₀.₄O₁.₅ on 4H-SiC", "family": "amorphous insulators on GaN and silicon carbide", "design": {"channel": "4H-SiC", "host": "Sc", "guest": "Nd", "share": 0.4, "nitrogen": 0}, "what": "one cell of amorphous Sc₀.₆Nd₀.₄O₁.₅", "formula": "Nd16Sc24O60", "method": "Quenched from the melt with the learned potential PET-MAD, which also gave the vibrations, and relaxed with its cell in r²SCAN (our DFT code). The gap with vibrations is from one snapshot, so its difference from the gap at rest is noisy. A gap is at Γ. It passes over one filled level for every 20 anions, and up to as many empty ones that are spread over fewer than ten atoms. The optical permittivity is from r²SCAN in VASP.", "check_against_measurements": {"summary": "Barriers for holes were compared with 18 photoemission values from three groups, mostly of simple oxides on GaN. A change of insulator within one group's values was 0.63 eV off, against 1.03 eV for predicting no change, but among the metal oxides alone it was hardly better than predicting no change. Barriers for electrons failed the same check (1.6 eV off, no better than no change), and oxynitrides, the interface's own dipole and the other properties are unchecked.", "properties": {"barrier for holes": {"bar": "missed, with an error in a change of 0.63 eV, where 0.5 was allowed and predicting no change gives 1.03", "least_change_taken_as_resolved": "0.65 eV"}}, "failed": {"barrier for electrons": "an error in a change of 1.63 eV, against a bar of 0.50 and 1.60 for predicting no change"}}, "known_limit": "Against 12 measured cases on GaN and SiC, ten of this method's conduction edges were within about 0.8 eV, as often high as low. MgO's was about 3 eV too low, and that of an oxide of Al and Ti 1.5 eV too high. So a change in the barrier for electrons between insulators was no better than predicting none. Where our DFT code holds a lanthanide's 4f shell in the core, it uses pslibrary's PAW files with an added f projector. That projector was set by agreement with VASP, so a repeat in VASP isn't wholly independent.", "caveats": ["The learned potential treated Nd as La. DFT has Nd with its 4f shell in the core, so the edges leave out any 4f levels.", "By our own rule, a cell is partly crystallised if its cations' strongest Bragg peak is over half a perfect crystal's. Glassy ones have 0.15 to 0.4 of it, and some lie between.", "The hybrid's gaps of these glasses can miss those of real films by about 2 eV either way. Silica's is 9.9 eV against a measured 8.9 (Afanas'ev and Stesmans, 2000), and MgO's barriers on GaN are 2.3 eV for holes and 0.1 for electrons, against a measured 1.2 and 2.8 (Supardan and colleagues, 2019)."], "quench_ps": 14.1, "partly_crystallised": false, "density_g_cm3": 4.91, "optical_permittivity_zz": 3.896, "gap_ev": {"r2scan": 4.233, "hse06": 5.263, "dielectric_dependent_pbe0": 6.066, "dielectric_dependent_pbe0_with_vibrations": 5.764}, "cations": {"Nd": {"anions_around": 6.688, "median_bond_angstrom": 2.439}, "Sc": {"anions_around": 5.375, "median_bond_angstrom": 2.074}}, "largest_force_left_ev_angstrom": 0.036, "structure_from_learned_potential": {"lattice_angstrom": [[11.531, 0.0, 0.0], [0.0, 11.531, 0.0], [0.0, 0.0, 11.531]], "sites_fractional": [["Nd", 0.3063, 0.0511, 0.4818], ["O", 0.14, 0.0807, 0.607], ["O", 0.3004, 0.243, 0.3716], ["Sc", 0.7915, 0.8969, 0.9031], ["Nd", 0.4133, 0.2009, 0.1792], ["Sc", 0.6196, 0.0918, 0.9697], ["Sc", 0.2906, 0.8789, 0.2217], ["Sc", 0.3703, 0.7606, 0.7219], ["O", 0.8551, 0.303, 0.9208], ["O", 0.4115, 0.3083, 0.9989], ["O", 0.1619, 0.5517, 0.7593], ["Sc", 0.5388, 0.9378, 0.138], ["O", 0.6093, 0.1137, 0.1357], ["Sc", 0.8259, 0.8008, 0.607], ["O", 0.6286, 0.9166, 0.9822], ["Sc", 0.7749, 0.2038, 0.7849], ["Sc", 0.1122, 0.8704, 0.9683], ["O", 0.2189, 0.2565, 0.1297], ["Nd", 0.0902, 0.6082, 0.1817], ["Sc", 0.4274, 0.222, 0.8503], ["O", 0.5727, 0.6009, 0.1281], ["O", 0.4509, 0.662, 0.5981], ["Sc", 0.5823, 0.6489, 0.4695], ["O", 0.0839, 0.698, 0.9845], ["Sc", 0.0173, 0.619, 0.6745], ["Nd", 0.2811, 0.6964, 0.4636], ["O", 0.508, 0.0272, 0.5127], ["O", 0.9331, 0.922, 0.548], ["Sc", 0.8605, 0.3945, 0.0671], ["Nd", 0.1018, 0.8876, 0.6659], ["Nd", 0.978, 0.1251, 0.9908], ["O", 0.3424, 0.0997, 0.7526], ["Sc", 0.3968, 0.3822, 0.4251], ["O", 0.8175, 0.2866, 0.4264], ["Nd", 0.4861, 0.486, 0.6998], ["Nd", 0.6321, 0.2226, 0.4936], ["O", 0.435, 0.0725, 0.972], ["Nd", 0.9346, 0.1414, 0.5543], ["O", 0.8161, 0.3487, 0.686], ["O", 0.9598, 0.7547, 0.7574], ["Nd", 0.565, 0.7012, 0.94], ["O", 0.1101, 0.2853, 0.8904], ["O", 0.7372, 0.1167, 0.6377], ["O", 0.9211, 0.524, 0.8066], ["O", 0.9556, 0.2759, 0.1431], ["Sc", 0.9741, 0.3496, 0.7912], ["Sc", 0.4463, 0.6773, 0.23], ["O", 0.414, 0.0045, 0.2507], ["O", 0.9533, 0.7397, 0.2593], ["O", 0.7367, 0.862, 0.7417], ["O", 0.6463, 0.514, 0.5702], ["O", 0.6391, 0.5515, 0.8151], ["Sc", 0.2421, 0.3515, 0.989], ["O", 0.1594, 0.0286, 0.8785], ["O", 0.2701, 0.6972, 0.2543], ["Sc", 0.1582, 0.1639, 0.7595], ["Nd", 0.1055, 0.2845, 0.2906], ["O", 0.4671, 0.5411, 0.3505], ["O", 0.2966, 0.863, 0.6021], ["O", 0.9612, 0.1622, 0.7637], ["O", 0.6755, 0.8045, 0.509], ["O", 0.1082, 0.7102, 0.5632], ["O", 0.7057, 0.0592, 0.3873], ["O", 0.776, 0.7317, 0.9718], ["O", 0.7819, 0.0756, 0.9098], ["O", 0.7061, 0.5807, 0.3367], ["Sc", 0.6034, 0.4655, 0.2453], ["O", 0.2094, 0.9103, 0.3726], ["Nd", 0.7751, 0.7098, 0.1842], ["Nd", 0.0091, 0.9347, 0.3003], ["O", 0.425, 0.8068, 0.105], ["Nd", 0.7882, 0.1681, 0.242], ["O", 0.4684, 0.8678, 0.8059], ["Nd", 0.5879, 0.9844, 0.6879], ["O", 0.3956, 0.6251, 0.8405], ["O", 0.1544, 0.9178, 0.1279], ["O", 0.5945, 0.1905, 0.819], ["Sc", 0.2171, 0.419, 0.6616], ["O", 0.7324, 0.3759, 0.1752], ["O", 0.9052, 0.0318, 0.1613], ["Sc", 0.6014, 0.9191, 0.3971], ["O", 0.2382, 0.8094, 0.8452], ["O", 0.0776, 0.3275, 0.6437], ["O", 0.5319, 0.3164, 0.3154], ["O", 0.3193, 0.3433, 0.7796], ["Sc", 0.3353, 0.9755, 0.8704], ["O", 0.9102, 0.5605, 0.0741], ["O", 0.9548, 0.9148, 0.9455], ["Nd", 0.859, 0.4792, 0.4237], ["O", 0.4722, 0.324, 0.5654], ["O", 0.0159, 0.1271, 0.3712], ["Sc", 0.9243, 0.6558, 0.9229], ["O", 0.2839, 0.4845, 0.5193], ["O", 0.8631, 0.6161, 0.5862], ["O", 0.2229, 0.5147, 0.0333], ["Sc", 0.7655, 0.513, 0.7043], ["O", 0.0303, 0.4735, 0.3228], ["O", 0.4758, 0.7734, 0.3732], ["Sc", 0.228, 0.6256, 0.9017], ["O", 0.6514, 0.8597, 0.2367]]}, "structure_after_r2scan": {"lattice_angstrom": [[11.378, 0.246, -0.008], [0.246, 11.57, 0.023], [-0.008, 0.023, 11.171]], "sites_fractional": [["Nd", 0.2998, 0.044, 0.4848], ["O", 0.1072, 0.0741, 0.5764], ["O", 0.2948, 0.237, 0.3857], ["Sc", 0.8, 0.9275, 0.9643], ["Nd", 0.4059, 0.1982, 0.1993], ["Sc", 0.5852, 0.1322, 0.9599], ["Sc", 0.2947, 0.8819, 0.217], ["Sc", 0.3633, 0.7402, 0.7303], ["O", 0.8624, 0.3165, 0.916], ["O", 0.4144, 0.2283, 0.9833], ["O", 0.2014, 0.5758, 0.7434], ["Sc", 0.5561, 0.9448, 0.154], ["O", 0.5947, 0.12, 0.1376], ["Sc", 0.8257, 0.7844, 0.6369], ["O", 0.6162, 0.9408, 0.9871], ["Sc", 0.7646, 0.2339, 0.7805], ["Sc", 0.1228, 0.8748, 0.9617], ["O", 0.2202, 0.2611, 0.1403], ["Nd", 0.0943, 0.5884, 0.1885], ["Sc", 0.4281, 0.2368, 0.7752], ["O", 0.586, 0.5985, 0.1365], ["O", 0.4325, 0.6331, 0.6045], ["Sc", 0.5753, 0.635, 0.4895], ["O", 0.0884, 0.7027, 0.9998], ["Sc", 0.0407, 0.6182, 0.6655], ["Nd", 0.2793, 0.699, 0.4561], ["O", 0.5053, 0.02, 0.528], ["O", 0.903, 0.9185, 0.5718], ["Sc", 0.8674, 0.3898, 0.0759], ["Nd", 0.084, 0.8942, 0.6785], ["Nd", 0.9785, 0.1316, 0.9643], ["O", 0.3123, 0.1353, 0.6868], ["Sc", 0.3819, 0.3916, 0.4275], ["O", 0.7834, 0.2667, 0.4261], ["Nd", 0.5159, 0.4869, 0.7544], ["Nd", 0.6025, 0.1973, 0.4869], ["O", 0.4864, 0.0727, 0.8225], ["Nd", 0.8998, 0.1137, 0.5421], ["O", 0.8395, 0.3659, 0.6701], ["O", 0.9695, 0.7442, 0.7588], ["Nd", 0.5835, 0.7345, 0.9428], ["O", 0.116, 0.2701, 0.889], ["O", 0.7148, 0.1309, 0.6447], ["O", 0.9489, 0.5281, 0.8127], ["O", 0.9544, 0.2494, 0.136], ["Sc", 0.9856, 0.3577, 0.7879], ["Sc", 0.4582, 0.6824, 0.2314], ["O", 0.4106, 0.0072, 0.262], ["O", 0.9696, 0.7348, 0.2626], ["O", 0.7457, 0.8364, 0.7888], ["O", 0.6514, 0.5132, 0.5961], ["O", 0.6718, 0.5756, 0.8415], ["Sc", 0.2537, 0.3305, 0.98], ["O", 0.1705, 0.0258, 0.844], ["O", 0.2744, 0.6965, 0.2436], ["Sc", 0.1397, 0.1696, 0.7225], ["Nd", 0.0935, 0.2641, 0.2934], ["O", 0.4677, 0.5428, 0.3582], ["O", 0.2962, 0.8888, 0.634], ["O", 0.9539, 0.1713, 0.748], ["O", 0.6642, 0.7942, 0.5427], ["O", 0.1133, 0.7317, 0.5623], ["O", 0.6934, 0.048, 0.3826], ["O", 0.7921, 0.7554, 0.0125], ["O", 0.7577, 0.1026, 0.9047], ["O", 0.7093, 0.5589, 0.3551], ["Sc", 0.6063, 0.4594, 0.2511], ["O", 0.2058, 0.9027, 0.3698], ["Nd", 0.786, 0.6874, 0.2071], ["Nd", 0.0122, 0.9257, 0.2729], ["O", 0.44, 0.8176, 0.1117], ["Nd", 0.7847, 0.1598, 0.2341], ["O", 0.4759, 0.846, 0.7927], ["Nd", 0.616, 0.963, 0.7066], ["O", 0.4142, 0.6283, 0.8708], ["O", 0.1552, 0.9404, 0.1226], ["O", 0.5944, 0.2895, 0.8127], ["Sc", 0.2527, 0.4299, 0.6535], ["O", 0.7285, 0.3589, 0.1702], ["O", 0.8746, 0.0025, 0.1199], ["Sc", 0.5961, 0.9034, 0.4169], ["O", 0.2381, 0.8003, 0.8489], ["O", 0.1092, 0.3426, 0.653], ["O", 0.5187, 0.317, 0.321], ["O", 0.3341, 0.3825, 0.8137], ["Sc", 0.3372, 0.981, 0.7878], ["O", 0.9159, 0.5554, 0.0801], ["O", 0.9689, 0.9304, 0.9033], ["Nd", 0.8488, 0.4473, 0.4532], ["O", 0.4292, 0.3445, 0.5962], ["O", 0.9739, 0.1099, 0.346], ["Sc", 0.9289, 0.6664, 0.9313], ["O", 0.2483, 0.4958, 0.4834], ["O", 0.8755, 0.6106, 0.5864], ["O", 0.2186, 0.4951, 0.0353], ["Sc", 0.7854, 0.5255, 0.7179], ["O", 0.0045, 0.4438, 0.3141], ["O", 0.4697, 0.7737, 0.3883], ["Sc", 0.2387, 0.6173, 0.9139], ["O", 0.6561, 0.8391, 0.2522]]}, "run_times": ["r²SCAN and HSE06 on the channel's crystal in our DFT code (8 atoms): 8 s on 16 vCPUs (Intel Xeon).", "melt, quench and vibrations of the glass with PET-MAD, 6 runs (100 atoms): 1,866 to 2,410 s each on 4 vCPUs (AMD EPYC).", "r²SCAN relaxation of the glass in our DFT code, 6 runs (100 atoms): 158 to 537 s each on 16 vCPUs (AMD EPYC).", "levels of the glass in our DFT code, once with HSE06 and twice with dielectric-dependent PBE0, 6 runs (100 atoms): 248 to 1,832 s each on 16 vCPUs (AMD EPYC, Intel Xeon).", "melt and quench of the insulator on the channel with PET-MAD, 10 runs (275 atoms): 833 to 2,153 s each on 16 vCPUs (AMD EPYC, Intel Xeon).", "r²SCAN relaxation of the stack in our DFT code, 10 runs (371 atoms): 246 to 1,046 s each on 16 vCPUs (AMD EPYC, Intel Xeon)."]}